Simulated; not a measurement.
{"formula": "Sr3LaCr2Mo2O12", "space_group": "Pm", "property": "magnetic ordering temperature, exchange couplings and magnons", "method": {"name": "r²SCAN linear response, with a classical Monte Carlo", "program": "The DFT code and UppASD 6.0.2", "known_error": "On insulators it came within a fifth of the measured ordering temperature for 10 of 16 in our first test, but within a quarter for only 3 of 11 in a second, where it gave 0.5 to 5 times the measured one."}, "notes": ["The spins are turned slightly, with all the electrons free to relax, and the energy is mapped on E = −Σ J e·e over pairs of unit vectors, so a positive J favours parallel spins.", "The response is on a k-mesh of 450 points, with 212 empty bands and a smearing of 0.1 eV.", "The response leaves out the U with which the crystal was relaxed.", "The Curie–Weiss temperature is much rougher than an ordering temperature, and can have the wrong sign where couplings compete.", "An element's sites are numbered as they come in the structure.", "The remaining notes are on the crystal's structure and ground state.", "The gap in r²SCAN+U may be too narrow, but a U on Mo or W can also open a gap in a crystal that is really a metal.", "r²SCAN+U can choose the wrong magnetic order, or give one to a crystal that really has none."], "values": {"curie_temperature_K": null}, "structure": {"cell": {"a": 5.616, "b": 5.566, "c": 7.787, "beta": 90.37}, "sites": [["Sr", "1a", 0, 0, 0], ["Sr", "1a", 0.0051, 0, 0.497], ["Sr", "1b", 0.4949, 0.5, 0.499], ["La", "1b", 0.5036, 0.5, 0.0006], ["Cr", "1a", 0.5002, 0, 0.2483], ["Cr", "1b", 1.0001, 0.5, 0.7491], ["Mo", "1a", 0.4987, 0, 0.7469], ["Mo", "1b", 1.0013, 0.5, 0.2511], ["O", "1a", 0.4535, 0, 0.994], ["O", "1a", 0.5491, 0, 0.5062], ["O", "1b", 0.0713, 0.5, 0.9954], ["O", "1b", 0.9412, 0.5, 0.5038], ["O", "2c", 0.251, 0.2509, 0.7239], ["O", "2c", 0.2564, 0.249, 0.2719], ["O", "2c", 0.7419, 0.2516, 0.2174], ["O", "2c", 0.7448, 0.2557, 0.7851]], "relaxed_in": "r²SCAN+U (U = 1 eV on Cr and 2.7 eV on Mo)", "starting_structure": "a calculated one from the Materials Project"}, "ground_state": {"method": "r²SCAN+U", "program": "dft", "energy_above_hull_meV_per_atom": 15, "magnetic_order": "ferrimagnetic"}, "notes_on_the_results": {"notes": ["Since this calculation closes the gap, none of the figures below is given as a value.", "In this calculation it is a metal, although the ground state has a gap, so what follows are a metal's couplings and may be far from the insulator's. Its spins are Cr1 1.47 and Cr2 1.53 μB, with what they induce around them. The moments on Mo1 (0.51 μB) and Mo2 (0.88 μB) count as induced, and not as spins.", "The chief couplings in meV, each with the first atom's number of such neighbours: Cr1–Cr2 +8.2 (4 at 5.54 Å), +13.3 (2 at 5.56 Å), +4.9 (2 at 5.56 Å); Cr1–Cr1 +12.1 (2 at 5.57 Å), +12.1 (2 at 5.62 Å); Cr2–Cr2 +9.8 (2 at 5.57 Å), +9.5 (2 at 5.62 Å).", "All of one atom's couplings add up to: Cr1 +149, Cr2 +137 meV. The model fades them out between 7 and 14 Å, and each sum is of the faded ones, though the chief couplings are given whole.", "In the model this order is stable against every small turn, so no spiral, canting or other order lies lower.", "In a classical Monte Carlo (UppASD) it orders at 456 K, against 554 K in mean field. The Curie–Weiss temperature is +551 K.", "Magnons, by UppASD's linear spin-wave theory without anisotropy: their band is 246 meV wide, and the stiffness D of ħω = Dq² is 1160 meV Å², the geometric mean of three principal values that run from 970 to 1300. That is an exchange stiffness A of 5.7 pJ/m. The higher magnons would be broadened by the electrons' spin flips."]}, "run_times": {"this_property": ["r²SCAN single point (20 atoms, 72 k-points, spin-polarised, light settings): 20 s on 16 vCPUs (AMD EPYC).", "r²SCAN single point with exchange couplings (20 atoms, 450 k-points, spin-polarised): 36 min on 32 vCPUs (AMD EPYC).", "UppASD, classical Heisenberg Monte Carlo temperature scan with the model's ground state and spin waves (2 spins and 86 couplings per cell, supercells of some thousands of spins): 26 s on 16 vCPUs (AMD EPYC).", "Together these used 19 vCPU-hours."]}}